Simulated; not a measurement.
{"formula": "BaAcPuO6", "space_group": "P-31c", "property": "refractive index and optical absorption", "method": {"name": "r²SCAN by independent particles, moved to HSE06's gap, without excitons, local fields, phonons or spin–orbit coupling", "program": "dft", "known_error": "We have no test on magnets, and in our tests on 54 other crystals with direct gaps over 1.2 eV, it missed the refractive index measured below the gap by 3% on average."}, "notes": ["In a magnet one shift for all transitions is crude, and those within an ion's own shell, which colour many such crystals, are missing. With Pu, spin–orbit coupling could lower the edge by anything from almost nothing to about 1.2 eV, and no value from this spectrum is corrected for that. If p, d or f levels of Pu form a band edge, spin–orbit coupling mixes them, which can brighten a weak or forbidden transition, though not one that parity forbids. r²SCAN misplaces the f levels of Pu, so the transitions from or to them are unreliable.", "Spin–orbit coupling, which is left out, splits a partly filled f shell, and may change the gap and this spectrum markedly.", "The onsets share the error of HSE06's gap. We have no test on such magnets, and in our tests on four magnetic dioxides of actinides HSE06 missed the measured gap by 0.3 eV on average.", "The remaining notes are on the crystal's structure and ground state.", "A partly filled 5f shell has several states in r²SCAN, and a calculation can end in one that is up to 0.1 eV per atom above the lowest, with another gap and another ranking of the magnetic orders.", "r²SCAN puts the filled 5f levels of plutonium too high and the empty ones too low, so the real gap may be much wider than r²SCAN's, as it was by 1.5 to 2 eV in our tests of three dioxides.", "With spin–orbit coupling a gap in r²SCAN is usually too narrow, so it needn't be nearer the real one than the gap without.", "r²SCAN can choose the wrong magnetic order, or give one to a crystal that really has none."], "caution": "The crystal's structure or ground state is in some doubt; see the notes after the results.", "values": {"refractive_index_at_long_wavelengths": 2.06, "electronic_permittivity": 4.25, "refractive_index_at_589_nm": 2.15, "refractive_index_at_589_nm_by_polarisation": {"across c": 2.21, "along c": 2.04}, "birefringence_at_long_wavelengths": 0.156, "birefringence_at_589_nm": 0.176, "abbe_number": 14, "onset_of_direct_absorption_at_1_per_μm_eV": 3.26, "onset_above_band_gap_eV": 0.08, "onset_of_direct_absorption_at_10_per_μm_eV": 3.61, "direct_absorption_at_589_nm_per_μm": 0, "efficiency_of_an_ideal_solar_cell_0.5_μm_thick_by_direct_absorption_percent": 2.5}, "structure": {"cell": {"a": 6.246, "c": 9.848}, "sites": [["Ba", "2b", 0, 0, 0], ["Ac", "2c", "1/3", "2/3", 0.25], ["Pu", "2d", "2/3", "1/3", 0.25], ["O", "12i", 0.058, 0.4008, 0.6407]], "relaxed_in": "r²SCAN", "starting_structure": "a calculated one from the Alexandria database"}, "ground_state": {"method": "r²SCAN", "program": "dft", "energy_above_hull_meV_per_atom": 84, "magnetic_order": "ferromagnetic", "kind_of_order_is_decided_in_this_method": false}, "notes_on_the_results": {"notes": ["Every transition is moved up by 1.09 eV, which makes the least direct gap 3.18 eV, as in HSE06. That is also its band gap.", "The transition across r²SCAN's least direct gap, at M, is weak: its Kane energy 2|p|²/m is 0.02 eV, as a mean over polarisations (0.00 across c and 0.05 along c). The first transition at that point whose mean Kane energy is 1 eV or more lies 2.70 eV higher.", "The polarisations' onsets lie close together: their spread, from where one reaches 1 per μm to where all do, is 0.06 eV.", "Up to 10 eV, the mean ε₂, smoothed by 0.1 eV, has peaks of 4.3 at 4.0 eV, 4.5 at 6.1 eV and 4.5 at 6.9 eV.", "Sunlight (AM1.5G) offers 1.1 mA/cm² above the band gap of 3.18 eV, of which a film 500 nm thick on a mirror, with no reflection at its front, absorbs 1.0. With only the radiative loss of a perfect absorber with that gap, a film's efficiency would be 2.5%.", "The remaining notes are on the crystal's structure and ground state.", "The ground state's moments on plutonium are the spins alone, without the orbital moments that spin–orbit coupling brings. The real moments on plutonium, and their order, may be quite different, or they may vanish.", "The magnetic order is undecided, since the lowest states are too close to rank with confidence."]}, "run_times": {"this_property": ["HSE06 single point, 2 runs (18 atoms, 24 k-points, spin-polarised): 3.9 to 4.2 min each on 16 vCPUs (Intel Xeon).", "PBEsol+U single point, 2 runs (18 atoms, 12 k-points, spin-polarised): 22 to 24 s each on 4 vCPUs (Intel Xeon).", "PBEsol+U search for the lowest filling of the orbitals (18 atoms, 12 k-points, spin-polarised, light settings): 2.5 min on 4 vCPUs (Intel Xeon).", "r²SCAN single point with independent-particle optics, 2 runs (18 atoms, 144 k-points, spin-polarised): 88 s (1 k-point for the optics, 87 empty bands) and 19 min (124 empty bands, k·p interpolation between the k-points) on 16 vCPUs (Intel Xeon).", "Together these used 7.8 vCPU-hours."]}}